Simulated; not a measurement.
{"formula": "LaNiC2", "space_group": "Amm2", "property": "sound speeds, the Debye temperature, and rough estimates of the thermal conductivity", "method": {"name": "Christoffel's equation for sound, starting from the crystal as relaxed in optB86b-vdW", "program": "VASP 6.6.1", "run_in": "optB86b-vdW", "by_quantity": ["Debye temperature, longitudinal speed of sound, transverse speed of sound: optB86b-vdW, from the elastic constants"], "in_general": "The elastic constants, from strained cells in the ground state's own method, give the speeds and the Debye temperature. Cahill's model gives the conductivity of a glass, and Slack's formula a rough one for the crystal, with no scattering calculated and the anharmonicity guessed from Poisson's ratio. In our test on 51 measured crystals, with r²SCAN's elastic constants, Slack's was typically off by a factor of 2.6, either way. The ground state's own program gives the stresses. Our own scripts fit the elastic constants to them, and apply the published formulas."}, "structure": {"cell": {"a": 3.96, "b": 4.549, "c": 6.113}, "sites": [["La", "2a", 0, 0, 0], ["Ni", "2b", 0.5, 0, 0.3879], ["C", "4e", 0.5, 0.15, 0.6983]], "relaxed_in": "optB86b-vdW", "starting_structure": "a calculated one from the Materials Project"}, "values": {"longitudinal_sound_speed_of_a_polycrystal_in_km/s": 6.09, "shear_sound_speed_of_a_polycrystal_in_km/s": 3.46, "Debye_mean_of_the_sound_speeds_in_km/s": 3.83, "highest_sound_speed_in_any_direction_in_km/s": 6.82, "lowest_sound_speed_in_any_direction_in_km/s": 3.09, "acoustic_impedance_of_a_polycrystal_in_MRayl": 40.7, "Debye_temperature_from_the_elastic_constants_in_K": 475, "least_lattice_thermal_conductivity_at_300_K_by_Cahill's_model_in_W/(m_K)": 1.08, "lattice_thermal_conductivity_at_300_K_by_Slack's_formula_in_W/(m_K)": null}, "notes_on_the_results": {"notes": ["Sound, from the elastic constants by VASP's optB86b-vdW: in a polycrystal 6.09 km/s lengthwise and 3.46 in shear, from a bulk modulus of 141 GPa, a shear modulus of 80.2 GPa and a density of 6.68 g/cm³. Its acoustic impedance is 40.7 MRayl.", "The three waves' speeds in km/s are 5.35, 3.50 and 3.19 along a; 6.73, 4.03 and 3.19 along b; 6.03, 4.03 and 3.50 along c. Over all directions they range from 3.09 to 6.82.", "Debye temperature: 475 K, from a mean speed of 3.83 km/s, which is over the single crystal's directions and weights the slowest waves most.", "Cahill's model gives 1.08 W/(m K) at 300 K for the conductivity that its lattice would have as a glass, which is roughly the least that it could have.", "In optB86b-vdW it is a metal, whose electrons carry and scatter heat, so Slack's estimate is left out."]}, "run_times": {"this_calculation": ["The learned potential PET-OMat, finite-difference Hessian to precondition DFT's relaxation, 6 runs (4 atoms): 8 to 11 s each on 4 vCPUs (AMD EPYC), summing to 58 s.", "VASP, optB86b-vdW relaxation in a fixed cell for the elastic constants, 6 runs (4 atoms, 19×19×19 k-mesh): from 38 min to 58 min (both of those: 3 steps) on 16 vCPUs, summing to 4.8 h.", "Together these used 77 vCPU-hours."]}}